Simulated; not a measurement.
{"formula": "CrMnGaC", "space_group": "P-6m2", "property": "magnetic ground state among collinear orders", "method": {"name": "r²SCAN", "program": "dft", "known_error": "On metals of V to Ni other than oxides and halides in our tests, it told rightly whether a magnet has a net moment or is an antiferromagnet in 82 of 96, made strong magnets' net moments 14% too large on average, and gave moments to 13 of 22 that have no magnetic order. Its competing phases and elements may have used any of our builds. Put on one zero, their energies agreed within 0.13 meV per atom in nine of ten, but about one magnetic run in fifty ended in another state."}, "notes": ["The moments are spins alone, and a site's is that within a sphere whose radius is about 0.4 of its atom's shortest bond.", "A label such as Ga2 counts that element's sites, in the structure's order.", "r²SCAN puts the magnetic metals Cr, Fe and Co too low in energy beside many of their compounds, so one that has been made can seem unstable, most of all where that element is among its competing phases.", "Plain r²SCAN's moments in the antiferromagnetic metals that we tested were about right where the measured ones are large, but 1 to 2 μB too high where those are about 2 μB or less. Plain r²SCAN also gives moments, small or large, to many metals that have no magnetic order."], "caution": "Some of these results are doubtful; see the notes after them.", "structure": {"cell": {"a": 2.93, "c": 12.574}, "sites": [["Cr", "2g", 0, 0, 0.3338], ["Mn", "2h", "1/3", "2/3", 0.1625], ["Ga", "1a", 0, 0, 0], ["Ga", "1d", "1/3", "2/3", 0.5], ["C", "2i", "2/3", "1/3", 0.2504]], "relaxed_in": "r²SCAN", "starting_structure": "a calculated one from the Open Quantum Materials Database"}, "values": {"magnetic_order": "antiferromagnetic", "kind_of_order_is_decided_in_this_method": true, "net_moment_μB_per_formula_unit": 0.0, "site_moments_μB": {"Cr": [1.94, -1.94], "Mn": [2.67, -2.67], "Ga2": [0.1, -0.1], "C": [0.27, -0.27]}, "list_of_orders": [{"order": "the ground state's order (spins opposed in none of the Cr–Mn pairs at 2.74 Å, all of the Mn–Mn pairs at 4.09 Å and none of the Cr–Cr pairs at 4.18 Å)", "energy_meV_per_magnetic_atom": -16.5}, {"order": "parallel spins", "energy_meV_per_magnetic_atom": 0}, {"order": "spins opposed in half of the Cr–Mn pairs at 2.74 Å, all of the Mn–Mn pairs at 4.09 Å and none of the Cr–Cr pairs at 4.18 Å (1.0 to 2.0 μB on Cr)", "energy_meV_per_magnetic_atom": 6.7}, {"order": "spins opposed in all of the Cr–Mn pairs at 2.74 Å, all of the Mn–Mn pairs at 4.09 Å and none of the Cr–Cr pairs at 4.18 Å (1.2 μB on Cr)", "energy_meV_per_magnetic_atom": 34}, {"order": "Cr opposed to Mn (spins opposed in all of the Cr–Mn pairs at 2.74 Å, none of the Mn–Mn pairs at 4.09 Å and none of the Cr–Cr pairs at 4.18 Å) (1.2 μB on Cr)", "energy_meV_per_magnetic_atom": 45}]}, "ground_state": {"method": "r²SCAN", "program": "dft", "energy_above_hull_meV_per_atom": 7}, "notes_on_the_results": {"notes": ["By their coarse meshes of k-points, the list's energies can be several meV off.", "Spins are parallel out to 4.01 Å, and opposed in all of the Mn–Mn pairs at 4.09 Å and in none of the Cr–Cr pairs at 4.18 Å.", "This is the lowest state found from 24 collinear starts. The list's distances and energies, per Cr or Mn atom, are from rougher runs with fewer k-points, on the structure relaxed from parallel spins. With the full k-points, and relaxed only where that promised a gain, this state lies 16.8 meV per Cr or Mn atom below parallel spins. Relaxing this order promised next to no gain, so its structure is the one to which the parallel start relaxed. The list leaves out further states, from +7.6 up."]}}